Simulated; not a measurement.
{"series": "XPS lines: the passivants of one O vacancy (at O257, a vacancy of O) in a stack of amorphous HfO₂ on amorphous In₃GaZn₂O₈, by the passivant", "what_changes": "the passivant. The atom with the hole differs too, as each member says", "about": "These values are gathered from the members' own records, and the series may have further members that aren't given here. A pair of members is compared in the methods that have both. The methods disagree on it if two put it in opposite orders, each by more than any stated margin, and it's otherwise too close to tell if one is within that margin. Signs are counted likewise. A percentage is null where the mean size is within the margin. Agreement between methods doesn't show that they're right.", "quantities": [{"quantity": "the change that the defect makes in an atom's Hf 4f binding energy, in eV, with the defect in charge +1", "methods_and_checks": ["XPS binding energies by ΔSCF in VASP 6.6.1, with plane waves to 420 eV and PAW potentials, in the screened hybrid HSE06, the meta-GGA r²SCAN and the GGA PBEsol, each self-consistent. A binding energy is the total energy with one core electron taken from one atom, less the ground state's, with the atoms held. The valence electrons relax about the hole. The hole is spherical and has no spin, and the other core electrons are frozen, so there are no multiplets, spin–orbit splittings, satellites or widths. The structures were relaxed beforehand in our DFT code's HSE06. The runs have the one k-point (¼, ¼, ¼). The electron leaves the cell, and the hole's periodic images are removed by this study's own solution of Komsa and Pasquarello's model, with the layers' calculated optical permittivities. That leaves a lone hole at its nearest interface, with the thick layer on each side going on for ever, and with any layer of under 8.5 Å between them as it is. No layer has free carriers. The defect has the lowest form that a search found near its site, from starts that were built by rule or proposed by learned potentials. It's named as it was built, and its bonds show what it became. Only a few of the added and near atoms have a hole. Most near ones were picked for a bond to an added atom or for the largest change of their potential in our DFT code, so they aren't typical. Each charge has the spin that a search for lower electronic states found in our DFT code, and keeps it with the hole. Of the charges that stayed at the defect, those given are up to three that HSE06 has lowest as the Fermi level crosses the upper half of the gap of amorphous In₃GaZn₂O₈, with the one at its top, and the neutral one of a bare O vacancy. None under −4 was tried, and those over +4 only for some impurities and added protons. The defect's own images are removed by that model too, with static permittivities, and its cell is lined up with the clean stack at the far atoms. Each binding energy is calculated as a difference from the same line in a gas. A shift uses no measured value. The valence edge of amorphous In₃GaZn₂O₈ is its bulk's, at the layer's middle in the clean stack, in each functional's own bands, and a crystal's includes spin–orbit coupling. Its distance from this cell's last filled level is our DFT code's, with r²SCAN's for PBEsol. A measurement from the Fermi level is higher by that level's height over the edge. Against measurements, this study's HSE06 values (r²SCAN's at metals) were off on average by 0.32 eV (28.4%) in 55 shifts of atoms at interfaces or defects (with the right sign in 50 of the 51 of 0.3 eV or more), 0.33 eV (12.1%) in 16 shifts between layers (with the right sign in 16 of the 16 of 0.3 eV or more) and 0.42 eV (42% of a typical shift of 1 eV) in 38 lines counted from another element's or from a metal's Fermi level. Our marks are 25% with nine right signs in ten for each of the first two groups, and 0.5 eV for the third. By those, the first misses. Without GeO₂'s values, whose miss led us to change Ge's PAW file, the first group was 0.29 eV (26.6%) off, and the first misses. 49 more measured values have no calculated one. A measured peak's assignment to a bonding is itself often inferred, and some were measured on another shell, as Ga's and Ge's 3d. As a test of the frozen core, HSE06's shifts between gas molecules were set against all-electron ΔSCF in PySCF: Hf 4f was, on average over 3 shifts, 0.29 eV (21%) too large. Each value is one atom's, in one small model, and atoms of one bonding differ by a few tenths of an eV in a glass. The core is frozen but for the hole."], "members": [{"member": "a vacancy of O, with F (built at O257), 0.6 Å into the amorphous In₃GaZn₂O₈ from interface 1: Hf174, bonded to the added F, with bonds to five O and one F", "note": "With the defect in charge +1, 5 bonds beyond the defect's own atoms have formed or broken, so the changes include a rearrangement of the stack.", "HSE06": 0.42, "r²SCAN": 0.4, "PBEsol": 0.37}, {"member": "a vacancy of O, with H (built at O257), 0.4 Å into the amorphous HfO₂ from interface 1: Hf174, 4.5 Å from the defect's centre, with bonds to five O", "note": "With the defect in charge +1, the passivant has left the vacancy's neighbours, and bonds only to O242; H261 lies 3.8 Å from the site of O257, on which it was put.", "HSE06": 0.29, "r²SCAN": 0.28, "PBEsol": 0.27}], "agreement": {"margin": 0.1, "all methods": {"on_each_member's_sign": {"agree": 2, "disagree": 0}, "on_each_pair's_order": {"agree": 0, "disagree": 0, "too_close_to_tell": 1}}, "r²SCAN against HSE06": {"on_each_member's_sign": {"agree": 2, "disagree": 0}, "on_each_pair's_order": {"agree": 1, "disagree": 0}, "mean_difference": -0.015, "mean_absolute_difference_as_percent_of_the_mean_size": 4.2, "mean_absolute_difference_in_changes_between_members_as_percent_of_their_mean_size": 7.7}, "PBEsol against HSE06": {"on_each_member's_sign": {"agree": 2, "disagree": 0}, "on_each_pair's_order": {"agree": 0, "disagree": 0, "too_close_to_tell": 1}, "mean_difference": -0.035, "mean_absolute_difference_as_percent_of_the_mean_size": 9.9, "mean_absolute_difference_in_changes_between_members_as_percent_of_their_mean_size": 23.1}}}, {"quantity": "the change that the defect makes in an atom's O 1s binding energy, in eV, with the defect in charge +1", "methods_and_checks": ["XPS binding energies by ΔSCF in VASP 6.6.1, with plane waves to 420 eV and PAW potentials, in the screened hybrid HSE06, the meta-GGA r²SCAN and the GGA PBEsol, each self-consistent. A binding energy is the total energy with one core electron taken from one atom, less the ground state's, with the atoms held. The valence electrons relax about the hole. The hole is spherical and has no spin, and the other core electrons are frozen, so there are no multiplets, spin–orbit splittings, satellites or widths. The structures were relaxed beforehand in our DFT code's HSE06. The runs have the one k-point (¼, ¼, ¼). The electron leaves the cell, and the hole's periodic images are removed by this study's own solution of Komsa and Pasquarello's model, with the layers' calculated optical permittivities. That leaves a lone hole at its nearest interface, with the thick layer on each side going on for ever, and with any layer of under 8.5 Å between them as it is. No layer has free carriers. The defect has the lowest form that a search found near its site, from starts that were built by rule or proposed by learned potentials. It's named as it was built, and its bonds show what it became. Only a few of the added and near atoms have a hole. Most near ones were picked for a bond to an added atom or for the largest change of their potential in our DFT code, so they aren't typical. Each charge has the spin that a search for lower electronic states found in our DFT code, and keeps it with the hole. Of the charges that stayed at the defect, those given are up to three that HSE06 has lowest as the Fermi level crosses the upper half of the gap of amorphous In₃GaZn₂O₈, with the one at its top, and the neutral one of a bare O vacancy. None under −4 was tried, and those over +4 only for some impurities and added protons. The defect's own images are removed by that model too, with static permittivities, and its cell is lined up with the clean stack at the far atoms. Each binding energy is calculated as a difference from the same line in a gas, and put on an absolute scale by the measured O 1s at 539.9 eV in H₂O (as given in Huang, J. Chem. Theory Comput., 20, 7990, 2024). A shift uses no measured value. The valence edge of amorphous In₃GaZn₂O₈ is its bulk's, at the layer's middle in the clean stack, in each functional's own bands, and a crystal's includes spin–orbit coupling. Its distance from this cell's last filled level is our DFT code's, with r²SCAN's for PBEsol. A measurement from the Fermi level is higher by that level's height over the edge. Against measurements, this study's HSE06 values (r²SCAN's at metals) were off on average by 0.32 eV (28.4%) in 55 shifts of atoms at interfaces or defects (with the right sign in 50 of the 51 of 0.3 eV or more), 0.33 eV (12.1%) in 16 shifts between layers (with the right sign in 16 of the 16 of 0.3 eV or more) and 0.42 eV (42% of a typical shift of 1 eV) in 38 lines counted from another element's or from a metal's Fermi level. Our marks are 25% with nine right signs in ten for each of the first two groups, and 0.5 eV for the third. By those, the first misses. Without GeO₂'s values, whose miss led us to change Ge's PAW file, the first group was 0.29 eV (26.6%) off, and the first misses. 49 more measured values have no calculated one. A measured peak's assignment to a bonding is itself often inferred, and some were measured on another shell, as Ga's and Ge's 3d. Of the shifts in the first two groups, O's 12 were 0.50 eV (32.1%) off. As a test of the frozen core, HSE06's shifts between gas molecules were set against all-electron ΔSCF in PySCF: O 1s was, on average over 15 shifts, 0.02 eV (1%) off. Each value is one atom's, in one small model, and atoms of one bonding differ by a few tenths of an eV in a glass. The core is frozen but for the hole."], "members": [{"member": "a vacancy of O, with F (built at O257), 0.6 Å into the amorphous In₃GaZn₂O₈ from interface 1: O191, 3.0 Å from the defect's centre, with bonds to one Ga, one In and one Zn", "note": "With the defect in charge +1, 5 bonds beyond the defect's own atoms have formed or broken, so the changes include a rearrangement of the stack.", "HSE06": -0.4, "r²SCAN": -0.38, "PBEsol": -0.4}, {"member": "a vacancy of O, with H (built at O257), 0.4 Å into the amorphous HfO₂ from interface 1: O242, bonded to the added H, with bonds to two Hf, one H and one Zn", "note": "With the defect in charge +1, the passivant has left the vacancy's neighbours, and bonds only to O242; H261 lies 3.8 Å from the site of O257, on which it was put.", "HSE06": 2.24, "r²SCAN": 2.19, "PBEsol": 1.99}], "agreement": {"margin": 0.1, "all methods": {"on_each_member's_sign": {"agree": 2, "disagree": 0}, "on_each_pair's_order": {"agree": 1, "disagree": 0}}, "r²SCAN against HSE06": {"on_each_member's_sign": {"agree": 2, "disagree": 0}, "on_each_pair's_order": {"agree": 1, "disagree": 0}, "mean_difference": -0.015, "mean_absolute_difference_as_percent_of_the_mean_size": 2.7, "mean_absolute_difference_in_changes_between_members_as_percent_of_their_mean_size": 2.7}, "PBEsol against HSE06": {"on_each_member's_sign": {"agree": 2, "disagree": 0}, "on_each_pair's_order": {"agree": 1, "disagree": 0}, "mean_difference": -0.125, "mean_absolute_difference_as_percent_of_the_mean_size": 9.5, "mean_absolute_difference_in_changes_between_members_as_percent_of_their_mean_size": 9.5}}}, {"quantity": "the change that the defect makes in an atom's Zn 2p binding energy, in eV, with the defect in charge +1", "methods_and_checks": ["XPS binding energies by ΔSCF in VASP 6.6.1, with plane waves to 420 eV and PAW potentials, in the screened hybrid HSE06, the meta-GGA r²SCAN and the GGA PBEsol, each self-consistent. A binding energy is the total energy with one core electron taken from one atom, less the ground state's, with the atoms held. The valence electrons relax about the hole. The hole is spherical and has no spin, and the other core electrons are frozen, so there are no multiplets, spin–orbit splittings, satellites or widths. The structures were relaxed beforehand in our DFT code's HSE06. The runs have the one k-point (¼, ¼, ¼). The electron leaves the cell, and the hole's periodic images are removed by this study's own solution of Komsa and Pasquarello's model, with the layers' calculated optical permittivities. That leaves a lone hole at its nearest interface, with the thick layer on each side going on for ever, and with any layer of under 8.5 Å between them as it is. No layer has free carriers. The defect has the lowest form that a search found near its site, from starts that were built by rule or proposed by learned potentials. It's named as it was built, and its bonds show what it became. Only a few of the added and near atoms have a hole. Most near ones were picked for a bond to an added atom or for the largest change of their potential in our DFT code, so they aren't typical. Each charge has the spin that a search for lower electronic states found in our DFT code, and keeps it with the hole. Of the charges that stayed at the defect, those given are up to three that HSE06 has lowest as the Fermi level crosses the upper half of the gap of amorphous In₃GaZn₂O₈, with the one at its top, and the neutral one of a bare O vacancy. None under −4 was tried, and those over +4 only for some impurities and added protons. The defect's own images are removed by that model too, with static permittivities, and its cell is lined up with the clean stack at the far atoms. Each binding energy is calculated as a difference from the same line in a gas, and put on an absolute scale by the measured Zn 2p₃/₂ at 1029.1 eV in Zn (as given in J. Chem. Phys., 68, 696, 1978). A shift uses no measured value. The valence edge of amorphous In₃GaZn₂O₈ is its bulk's, at the layer's middle in the clean stack, in each functional's own bands, and a crystal's includes spin–orbit coupling. Its distance from this cell's last filled level is our DFT code's, with r²SCAN's for PBEsol. A measurement from the Fermi level is higher by that level's height over the edge. Against measurements, this study's HSE06 values (r²SCAN's at metals) were off on average by 0.32 eV (28.4%) in 55 shifts of atoms at interfaces or defects (with the right sign in 50 of the 51 of 0.3 eV or more), 0.33 eV (12.1%) in 16 shifts between layers (with the right sign in 16 of the 16 of 0.3 eV or more) and 0.42 eV (42% of a typical shift of 1 eV) in 38 lines counted from another element's or from a metal's Fermi level. Our marks are 25% with nine right signs in ten for each of the first two groups, and 0.5 eV for the third. By those, the first misses. Without GeO₂'s values, whose miss led us to change Ge's PAW file, the first group was 0.29 eV (26.6%) off, and the first misses. 49 more measured values have no calculated one. A measured peak's assignment to a bonding is itself often inferred, and some were measured on another shell, as Ga's and Ge's 3d. As a test of the frozen core, HSE06's shifts between gas molecules were set against all-electron ΔSCF in PySCF: Zn 2p was, on average over 2 shifts, 0.07 eV (5%) too small. Each value is one atom's, in one small model, and atoms of one bonding differ by a few tenths of an eV in a glass. The core is frozen but for the hole."], "members": [{"member": "a vacancy of O, with F (built at O257), 0.6 Å into the amorphous In₃GaZn₂O₈ from interface 1: Zn51, bonded to the added F, with bonds to three O and one F", "note": "With the defect in charge +1, 5 bonds beyond the defect's own atoms have formed or broken, so the changes include a rearrangement of the stack.", "HSE06": 0.73, "r²SCAN": 0.7, "PBEsol": 0.62}, {"member": "a vacancy of O, with H (built at O257), 0.4 Å into the amorphous HfO₂ from interface 1: Zn51, 3.0 Å from the defect's centre, with bonds to three O and one Ga", "note": "With the defect in charge +1, the passivant has left the vacancy's neighbours, and bonds only to O242; H261 lies 3.8 Å from the site of O257, on which it was put.", "HSE06": 0.41, "r²SCAN": 0.43, "PBEsol": 0.38}], "agreement": {"margin": 0.1, "all methods": {"on_each_member's_sign": {"agree": 2, "disagree": 0}, "on_each_pair's_order": {"agree": 1, "disagree": 0}}, "r²SCAN against HSE06": {"on_each_member's_sign": {"agree": 2, "disagree": 0}, "on_each_pair's_order": {"agree": 1, "disagree": 0}, "mean_difference": -0.005, "mean_absolute_difference_as_percent_of_the_mean_size": 4.4, "mean_absolute_difference_in_changes_between_members_as_percent_of_their_mean_size": 15.6}, "PBEsol against HSE06": {"on_each_member's_sign": {"agree": 2, "disagree": 0}, "on_each_pair's_order": {"agree": 1, "disagree": 0}, "mean_difference": -0.07, "mean_absolute_difference_as_percent_of_the_mean_size": 12.3, "mean_absolute_difference_in_changes_between_members_as_percent_of_their_mean_size": 25.0}}}]}